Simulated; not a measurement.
{"reaction": "[SnI4]2 → 2 SnI4", "what": "Splitting the dimer of tin tetraiodide, in the gas", "about": "Each species is calculated as one uncharged molecule in vacuum, in its lowest form found, whatever its form in a real solid, liquid or vapour. Molecules are chosen to fill series, and some have never been made.", "series": ["Splitting the dimer of MI4, in the gas", "Splitting the dimer of SnZ4, in the gas"], "method": {"program": "The DFT code, in Gaussian basis sets, with all electrons and scalar relativity (X2C).", "structures": "Shapes, conformers and spins were searched with the learned potential OrbMol-v2. The lowest few of each spin were then relaxed in PBE0-D3(BJ), which also gave the harmonic vibrations. That used x2c-TZVPPall on C and H, and the energies' basis on other atoms.", "energies": "Single points on those structures, each with a search for lower electronic states, in x2c-TZVPPall (quadruple zeta from K on) with added diffuse functions, and with no counterpoise correction. Open shells are unrestricted, and so is a singlet where that lowers it. Each species has the spin that is lowest in ωB97M-V, which is the main method. ωB97M(2) is a double hybrid.", "CCSD(T)": "On restricted Hartree–Fock orbitals, in x2c-TZVPPall, plus MP2's change on going to x2c-QZVPPall with added diffuse functions. Hf to Hg instead have cc-pwCVTZ-PP and cc-pwCVQZ-PP, with core potentials. The valence is correlated, with any shells just under it, and the rest is frozen. It isn't extrapolated to a complete basis.", "thermal_terms": "An ideal gas at 1 bar, of rigid rotors with PBE0-D3(BJ)'s unscaled harmonic vibrations. The entropy of modes under about 100 cm⁻¹ is damped by Grimme's formula. Only one conformer counts, so entropies and free energies of floppy molecules are rough. All the methods share these terms, and the spin–orbit shift.", "charges_and_bond_orders": "Intrinsic charges and spin populations come from the DFT code's own form of intrinsic atomic orbitals, and bond orders are Wiberg–Mayer indices in similar orbitals.", "spin_orbit_coupling": "Its shift is that of self-consistent two-component PBE0, in a triple-zeta basis with spin–orbit core potentials on heavy atoms. A light degenerate radical has its first-order lowering instead, and a free F, Cl or Br atom has its hydride's shift plus that lowering (an atom's from the DFT code's built-in PBE atom)."}, "check_against_measurements": "On 20 measured enthalpies of splitting dimers (halides of Li, Na, K, Al, Ga, In, Sn and Fe, and Al2Me6), ωB97M-V is off by a mean of 5 kJ/mol (3.1%), and passes the marks that were set beforehand. Its changes between like molecules are 14% off, and 28 of the 28 clear ones have the right sign. The other methods' mean errors are PBE0-D3(BJ) 3.7%, r²SCAN-D4 3.7%, ωB97M(2) 2.9%, CCSD(T) 1.5% on 12. CCSD(T)'s leaves out 2 cases with a free Cu atom or opposed spins, withheld by a rule made after this check showed that such values can be far off.", "check_of_the_search": "Of 139 random reactions that were searched again, with 2.5 times the effort and other random starts, 0 of 263 species and 2 of 32 saddles came out over 4 kJ/mol lower. The largest fall in a barrier was 41 kJ/mol (13%). The reaction enthalpies moved by a mean of 0.1 kJ/mol (0.04%). That leaves out 1 whose repeat hadn't ended.", "products_less_reactants": {"enthalpy_at_298_K_kJ_per_mol": {"ωB97M-V": 21.7, "PBE0-D3(BJ)": 24.0, "r²SCAN-D4": 11.7, "ωB97M(2)": 19.7, "CCSD(T)": 20.9}, "agreement": "The 5 values agree on its sign. They span 12 kJ/mol, or 57% of ωB97M-V's.", "its_parts_kJ_per_mol": {"ωB97M-V electronic energy": 26.6, "spin–orbit shift": 0.0, "PBE0-D3(BJ) zero-point energy": -0.7, "heating to 298 K": -4.3}, "PBE0-D3(BJ)_entropy_at_298_K_J_per_mol_K": 152, "ωB97M-V_Gibbs_energy_at_1_bar_kJ_per_mol": {"298 K": -24, "500 K": -60, "700 K": -96}, "D3(BJ)_dispersion's_part_of_PBE0's_value_kJ_per_mol": 29.7}, "ceilings_on_the_rate": {"method": "A rough ceiling, as no path was searched: the equilibrium constant, times the rate at which the two products would rejoin if every collision of hard spheres 5 Å across did so, and at most kT/h. A barrier to rejoining, a change of spin or the need to line up makes the real rate lower, perhaps by powers of ten. It's the forward rate alone, in the high-pressure limit, so a small molecule at a reactor's pressure can be far slower, and a surface far faster. The rates aren't checked against measurements, and an error of 10 kJ/mol changes one 8-fold at 300 °C. The methods share their entropies, whose error can be tenfold too, and isn't in the spread.", "200 °C": "In every method it's at the cap that kT/h sets, 10^13.0 per s, so the energies don't limit it.", "300 °C": "In every method it's at the cap that kT/h sets, 10^13.1 per s, so the energies don't limit it.", "400 °C": "In every method it's at the cap that kT/h sets, 10^13.1 per s, so the energies don't limit it."}, "species": [{"species": "[SnI4]2", "name": "tin tetraiodide dimer", "formula": "I8Sn2", "spin": "singlet", "starts_relaxed": {"by the learned potential": 40, "by DFT, until clearly higher": 4}, "in_PBE0-D3(BJ)": {"bonds_to_the_centre": [{"ligand": "I", "count": 8, "distances_Å": {"Sn–I": 2.664}, "bond_order": 0.92, "relaxed_force_constant_N_per_m": 157, "ligand's_intrinsic_charge_e": -0.15}], "angles_degrees": {"I–Sn–I": [109, 110]}, "distance_between_the_centres_Å": 5.599, "bond_order_between_the_centres": 0.0, "centre's_charge_e": {"intrinsic": 0.62, "Bader": 1.32}, "dipole_moment_D": 0.04, "highest_filled_level_eV": -7.76, "orbital_gap_eV": 4.15, "zero_point_energy_kJ_per_mol": 13.7, "entropy_at_298_K_J_per_mol_K": 696, "strongest_harmonic_infrared_bands_[cm⁻¹,km/mol]": [[221, 176]], "atoms_Å": "Sn 0.000 0.000 0.000; I 0.011 -2.564 -0.724; I -2.419 1.059 -0.366; I 1.768 1.336 -1.486; I 0.700 0.206 2.568; Sn -5.045 -2.178 1.074; I -4.357 -2.793 -1.426; I -6.709 -4.045 2.004; I -6.295 0.181 1.106; I -2.883 -2.081 2.631"}}, {"species": "SnI4", "name": "tin tetraiodide", "formula": "I4Sn", "spin": "singlet", "starts_relaxed": {"by the learned potential": 16, "by DFT, until clearly higher": 3}, "in_PBE0-D3(BJ)": {"bonds_to_the_centre": [{"ligand": "I", "count": 4, "distances_Å": {"Sn–I": 2.666}, "bond_order": 0.92, "relaxed_force_constant_N_per_m": 157, "ligand's_intrinsic_charge_e": -0.16}], "angles_degrees": {"I–Sn–I": [109]}, "centre's_charge_e": {"intrinsic": 0.63, "Bader": 1.32}, "dipole_moment_D": 0.01, "highest_filled_level_eV": -7.94, "orbital_gap_eV": 4.33, "zero_point_energy_kJ_per_mol": 6.5, "entropy_at_298_K_J_per_mol_K": 424, "strongest_harmonic_infrared_bands_[cm⁻¹,km/mol]": [[222, 94]], "atoms_Å": "Sn 0.000 0.000 0.000; I -1.804 -1.247 -1.515; I 2.369 -0.040 -1.224; I -0.758 2.528 0.386; I 0.193 -1.238 2.354"}}], "notes_on_the_results": {"remarks": ["The lowest dimer found is a loose pair, with no bonded bridge."]}, "run_times": ["search over shapes, conformers and spins, with the learned potential OrbMol-v2, 2 runs (5 to 10 atoms): 14 to 70 s each on 4 vCPUs (AMD EPYC).", "PBE0-D3(BJ) relaxations and vibrations, in the DFT code (10 atoms): 3,420 s on 16 vCPUs (AMD EPYC).", "single points in four functionals, with PBE0's charges and bond orders, in the DFT code (10 atoms): 321 s on 16 vCPUs (AMD EPYC).", "PBE0-D3(BJ) relaxations and vibrations, in the DFT code (5 atoms): 658 s on 8 vCPUs (AMD EPYC).", "single points in four functionals, with PBE0's charges and bond orders, in the DFT code (5 atoms): 142 s on 8 vCPUs (AMD EPYC).", "PBE0 single points without and with spin–orbit coupling, in the DFT code (10 atoms): 35 s on 16 vCPUs (AMD EPYC).", "CCSD(T) in a triple-zeta basis, and MP2 in a quadruple-zeta one, in the DFT code (10 atoms): 49 s on one H200.", "PBE0 single points without and with spin–orbit coupling, in the DFT code (5 atoms): 23 s on 4 vCPUs (AMD EPYC).", "CCSD(T) in a triple-zeta basis, and MP2 in a quadruple-zeta one, in the DFT code (5 atoms): 102 s on 16 vCPUs (AMD EPYC)."]}